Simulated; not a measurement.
{"formula": "Ti2.25Ta0.75AlC2", "space_group": "P6_3/mmc", "property": "random alloy", "of": {"alloy": "(Ti1-xTax)3AlC2", "x": 0.25}, "method": {"name": "r²SCAN on a special quasirandom cell of 48 atoms, at 0 K and without the entropy of mixing", "program": "The DFT code, and icet 4.0 for the arrangement", "known_error": "We have no test on such alloys, and in our tests on eight alloys of two metals, the mixing energy missed the measured or fitted one by 17 meV per atom on average, and by 48 in Cu–Au."}, "notes": ["Neither end member was found to have moments, and the cell was calculated without spin.", "The distances are means over each shared site's 3 or 6 nearest atoms.", "Ta is spread evenly over 2 kinds of site, though real atoms may prefer one.", "Our list of phases has no other structure of this formula, so none was compared."], "structure": {"cell": {"a": 3.09, "c": 18.598}, "sites": [[{"Ti": 0.75, "Ta": 0.25}, "2a", 0, 0, 0], [{"Ti": 0.75, "Ta": 0.25}, "4f", "1/3", "2/3", 0.1288], ["Al", "2b", 0, 0, 0.25], ["C", "4f", "1/3", "2/3", 0.5697]], "relaxed_in": "r²SCAN", "starting_structure": "one between the relaxed Ti3AlC2 and Ta3AlC2, both begun in the structure of Ti3AlC2, which is a calculated one from the Materials Project"}, "values": {"mixing_energy_meV_per_atom": -27.1, "interaction_parameter_eV_per_shared_site": -0.289, "formation_energy_eV_per_atom": -0.853, "density_g_per_cm3": 6.36, "volume_Å3_per_atom": 12.81, "volume_above_vegards_law_percent": 0.1, "mean_nearest_neighbour_distances_Å": {"Ti–C": 2.14, "Ta–C": 2.17}}, "ground_state": {"method": "r²SCAN", "program": "dft", "energy_above_hull_meV_per_atom": 0}, "notes_on_the_results": {"notes": ["Among measured and predicted phases the hull is of Ti2TaAlC2 (P6_3/mmc) and Ti3AlC2 (P6_3/mmc), and lies 25 meV per atom below the end members in this structure, from which the mixing energy is taken. The alloy lies below that hull.", "The mixing energy takes the end members on the cell's own k-points, and would be −27.1 meV per atom with them on their usual meshes. In our tests on small cells of metals, the k-points left errors of up to 4 meV per atom in the mixing energy.", "The structure is the supercell's average, in Ti3AlC2's symmetry, and the atoms lie up to 0.04 Å from its sites. A learned potential took the relaxation's first steps, and DFT finished it.", "The formation energy is relative to bcc Ta, ω-Ti (lower in r²SCAN than its usual form), fcc Al and graphite."]}, "run_times": {"this_property": ["r²SCAN single point, 12 runs (12 atoms): from 11 s (288 k-points, light settings) to 66 s (640 k-points) on 4 vCPUs, summing to 4.6 min.", "r²SCAN single point (48 atoms, 160 k-points): 2.6 min on 16 vCPUs (AMD EPYC).", "r²SCAN relaxation, 4 runs: from 5 s (12 atoms, 288 k-points, 5 steps) to 96 s (48 atoms, 70 k-points, 5 steps) on 16 vCPUs (AMD EPYC), summing to 1.9 min.", "r²SCAN single point with band energies, 3 runs (12 atoms): from 7 s (507 k-points, bands at 153 k-points) to 11 s (338 k-points, bands at 153 k-points) on 16 vCPUs (AMD EPYC), summing to 28 s.", "r²SCAN single point with band energies, 2 runs (12 atoms, 338 k-points): 12 s (bands at 10 k-points) and 16 s (bands at 29 k-points) on 4 vCPUs (AMD EPYC).", "The learned potential PET-MAD, first guess at the structure, which DFT may not use (12 atoms): 9 s on 4 vCPUs (Intel Xeon).", "The learned potential PET-MAD, relaxations of the shaken end members, with the choice of their supercell (48 atoms): 42 s on 4 vCPUs (AMD EPYC).", "icet and the learned potential PET-MAD, search for a special quasirandom structure, and its relaxation to start DFT from (48 atoms): 41 s on 4 vCPUs (AMD EPYC).", "Together these used 1.8 vCPU-hours.", "Its runs, timed or not, include those on its pure end members."]}}